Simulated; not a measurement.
{"formula": "Sr2Cu4ZnGa3", "space_group": "P-4m2", "property": "relaxed structure and formation energy", "method": {"name": "r²SCAN", "program": "dft", "known_error": "On alloys and other crystals with few anions or none in our tests, it missed measured formation enthalpies by 0.05 eV per atom and volumes by 1.5% on average. Its competing phases and elements may have used any of our builds. Put on one zero, their energies agreed within 0.13 meV per atom in nine of ten, but about one magnetic run in fifty ended in another state."}, "notes": ["A learned potential took the relaxation's first steps, and DFT finished it. No distortion of lower symmetry was looked for, except any that an order of spins or orbitals brings, so the crystal may be unstable against one.", "The hull is built from a list of measured and predicted phases of these elements, in the same method. Most of those were relaxed by a learned potential and then loosely by DFT, which in a few left the potential's cell as it was.", "In our tests the cohesive energies of 22 transition metals missed by 0.4 eV per atom on average, and a compound carries its elements' errors in proportion.", "The states at the Fermi level are averaged over about 0.1 eV.", "A label such as Cu1 counts that element's sites, in the structure's order.", "The formation energy is relative to fcc Sr (ferromagnetic in r²SCAN, unlike the real metal; the moments lower that metal by about 8 meV per Sr atom), fcc Cu, hcp Zn and α-Ga.", "Our list of phases has no other structure of this formula, so none was compared."], "values": {"formation_energy_eV_per_atom": -0.27, "energy_above_hull_meV_per_atom": 53, "cohesive_energy_eV_per_atom": 3.19, "band_gap_eV": 0.0, "states_at_fermi_level_per_eV_per_atom": 0.48, "unenhanced_sommerfeld_coefficient_mJ_per_K2_per_mol_of_atoms": 1.12, "density_g_per_cm3": 6.23, "volume_Å3_per_atom": 18.75, "magnetic_order": "none", "dimensions_of_bonding": 3, "is_polar": false, "nearest_neighbours_Å": {"Cu–Ga": 2.47, "Cu–Zn": 2.51, "Sr–Cu": 3.27}, "neighbours": {"Sr": "8 Cu (4 at 3.27 and 4 at 3.33 Å), 2 Zn at 3.31 Å and 6 Ga (2 at 3.31 and 4 at 3.34 Å)", "Cu1 and Cu2": "4 Ga at 2.47 Å, 4 Cu at 3.08 Å and 4 Sr at 3.27 Å", "Cu3": "2 Zn at 2.51 Å, 3 Ga (2 at 2.51 and 1 at 2.53 Å) and 4 Sr at 3.33 Å", "Zn": "4 Cu at 2.51 Å, 4 Ga at 3.08 Å and 4 Sr at 3.31 Å", "Ga1": "4 Cu at 2.51 Å, 4 Zn at 3.08 Å and 4 Sr at 3.31 Å", "Ga2": "5 Cu (4 at 2.47 and 1 at 2.53 Å) and 4 Sr at 3.34 Å"}, "shortest_distances_of_other_pairs_Å": {"Ga–Ga": 3.87}, "lowest_mixture_of_other_formulas": [{"formula": "SrGa2", "space_group": "P6/mmm", "share_of_atoms": 0.4, "formation_energy_eV_per_atom": -0.602, "structure_is_from": "the Materials Project"}, {"formula": "SrCu9Zn4", "space_group": "I4/mcm", "share_of_atoms": 0.35, "formation_energy_eV_per_atom": -0.118, "structure_is_from": "Alexandria"}, {"formula": "SrCu2Ga", "space_group": "R-3m", "share_of_atoms": 0.133, "formation_energy_eV_per_atom": -0.279, "structure_is_from": "the Materials Project"}, {"formula": "SrCu13", "space_group": "Fm-3c", "share_of_atoms": 0.117, "formation_energy_eV_per_atom": -0.031, "structure_is_by_analogy": true}], "energy_above_that_mixture_meV_per_atom": 53}, "structure": {"cell": {"a": 4.359, "c": 9.869}, "sites": [["Sr", "2g", 0, 0.5, 0.2476], ["Cu", "1a", 0, 0, 0], ["Cu", "1b", 0.5, 0.5, 0], ["Cu", "2g", 0, 0.5, 0.6254], ["Zn", "1c", 0.5, 0.5, 0.5], ["Ga", "1d", 0, 0, 0.5], ["Ga", "2g", 0, 0.5, 0.8815]], "relaxed_in": "r²SCAN", "before_relaxation": {"source": "a calculated one from the Alexandria database", "space_group": "P-4m2", "cell": {"a": 4.321, "c": 10.375}, "sites": [["Sr", "2g", 0, 0.5, 0.2469], ["Cu", "1a", 0, 0, 0], ["Cu", "1b", 0.5, 0.5, 0], ["Cu", "2g", 0, 0.5, 0.6317], ["Zn", "1c", 0.5, 0.5, 0.5], ["Ga", "1d", 0, 0, 0.5], ["Ga", "2g", 0, 0.5, 0.8784]]}}, "notes_on_the_results": {"notes": ["No lower state came from starting with parallel spins."]}, "run_times": {"relaxation_and_ground_state": ["The learned potential PET-MAD, first guess at the structure, which DFT may not use (10 atoms): 10 s on 4 vCPUs (AMD EPYC).", "r²SCAN single point, 5 runs (10 atoms): from 15 s (192 k-points, light settings) to 30 s (192 k-points, spin-polarised, light settings) on 4 vCPUs (AMD EPYC), summing to 2.0 min.", "r²SCAN relaxation (10 atoms, 196 k-points, 5 steps): 35 s on 4 vCPUs (AMD EPYC).", "r²SCAN relaxation (10 atoms, 486 k-points, 5 steps): 20 s on 16 vCPUs (AMD EPYC).", "r²SCAN single point with band energies (10 atoms, 256 k-points, bands at 126 k-points): 15 s on 16 vCPUs (AMD EPYC).", "Together these used 20 vCPU-minutes."]}}